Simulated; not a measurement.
{"formula": "BiO(IO3)", "space_group": "Pca2_1", "property": "an insulator's gap by GW with its levels iterated, and r²SCAN's screening held", "method": {"name": "evGW₀, starting from the crystal as relaxed in r²SCAN+rVV10", "program": "VASP 6.6.1; our DFT code", "as_run": ["evGW₀, by VASP on top of our DFT code's G₀W₀, on the structure that r²SCAN+rVV10 relaxed in our DFT code, without spin–orbit coupling or phonons. The levels in G are iterated, while the orbitals and the screening stay r²SCAN's."], "by_quantity": ["band gap, least direct gap: evGW₀"], "in_general": "The quasiparticle levels are put back into the Green's function until they reproduce themselves, while the orbitals and the screening stay r²SCAN's. That suits s and p semiconductors, and fails where r²SCAN's bands are poor. Spin–orbit coupling and phonons are left out. On nine simple solids it missed measured gaps, with phonons' effect removed, by 0.1 eV on average and 0.4 at worst. Our DFT code calculates the first step and VASP the further cycles. Our own scripts extrapolate the first step in plane waves and k-points, add the cycles' change, and interpolate onto denser bands."}, "notes": ["evGW₀, by VASP on top of our DFT code's G₀W₀, on the structure that r²SCAN+rVV10 relaxed in our DFT code, without spin–orbit coupling or phonons. The levels in G are iterated, while the orbitals and the screening stay r²SCAN's."], "structure": {"cell": {"a": 5.621, "b": 11.016, "c": 5.702}, "sites": [["Bi", "4a", 0.016, 0.1102, 0], ["I", "4a", 0.0021, 0.368, 0.4776], ["O", "4a", 0.1177, 0.2189, 0.3859], ["O", "4a", 0.1531, 0.7017, 0.227], ["O", "4a", 0.2398, 0.001, 0.7359], ["O", "4a", 0.2418, 0.4315, 0.1342]], "relaxed_in": "r²SCAN+rVV10", "starting_structure": "a measured one from the Crystallography Open Database"}, "values": {"band_gap_by_evGW₀_in_eV": 4.04, "least_direct_gap_by_evGW₀_in_eV": 4.25}, "notes_on_the_results": {"notes": ["Band gap by evGW₀: 4.04 eV, indirect, from the zone-boundary point k = (0.5, 0.5, 0) to the zone-boundary point k = (0, 0.5, 0). The least direct gap is 4.25 eV, at the zone-boundary point k = (0, 0.5, 0). Here k is in the reciprocal axes of the conventional cell.", "Between the two edge states r²SCAN gives a gap of 2.82 eV, one step of GW from it gives 3.91 and evGW₀ gives 4.04.", "One step keeps only the share Z of the correction, 0.76 at the top and 0.82 at the bottom, and iterating the levels restores part of the rest.", "Convergence: the first step is our DFT code's, extrapolated in its k-mesh and basis, with a remainder that is fitted to higher cutoffs in small cells. What the cycles add to it is VASP's, on 4 k-points with the screening cut off at 100 eV. The numerical error is about ±0.12 eV, its largest part from the first step's extrapolations.", "Spin–orbit coupling narrows r²SCAN's gap by 0.23 eV, which isn't included."], "on_the_method": {"caveats": ["The numerical error is about ±0.12 eV, its largest part from the first step's extrapolations."], "uncertainty_of_the_calculation": {"band gap": "0.12 eV"}}}, "run_times": {"this_calculation": ["Our DFT code, G₀W₀@r²SCAN quasiparticle energies with their ground state, 4 runs (24 atoms): from 15 s (2 k-points, 914 bands, 100 eV screening cutoff) to 67 s (8 k-points, 914 bands, 100 eV screening cutoff) on 4 vCPUs (AMD EPYC), summing to 2.9 min.", "Our DFT code, G₀W₀@r²SCAN quasiparticle energies with their ground state, 2 runs (24 atoms): 51 s (18 k-points, 914 bands, 100 eV screening cutoff) and 87 s (2 k-points, 3,489 bands, 260 eV screening cutoff) on 16 vCPUs.", "Our DFT code, r²SCAN+rVV10 single point with band energies, 2 runs (24 atoms, 24 k-points): 17 s (bands at 7 k-points) and 22 s (bands at 1 k-point) on 4 vCPUs.", "Our DFT code, r²SCAN single point (24 atoms, 24 k-points): 15 s on 4 vCPUs (AMD EPYC).", "Our DFT code, r²SCAN single point (24 atoms, 120 k-points): 10 s on 16 vCPUs (AMD EPYC).", "Our DFT code, r²SCAN single point with band energies, 3 runs (24 atoms, 24 k-points): from 13 s (bands at 48 k-points) to 21 s (bands at 61 k-points) on 16 vCPUs, summing to 54 s.", "Our DFT code, r²SCAN single point with band energies (24 atoms, 24 k-points, bands at 4 k-points): 13 s on 4 vCPUs (AMD EPYC).", "Our DFT code, r²SCAN+SOC single point with band energies (24 atoms, 24 k-points, with a search for the band edges over many further k-points): 33 s on 16 vCPUs (AMD EPYC)."]}}